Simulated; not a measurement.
{"formula": "LaCuS2", "space_group": "Pnma", "property": "spin–orbit splittings at the band edges", "method": {"name": "r²SCAN with spin–orbit coupling", "program": "dft", "known_error": "In our tests on 11 semiconductors with no atom heavier than tellurium, r²SCAN's split-off energies were typically 5% under the measured ones (in Carrier and Wei, arXiv:cond-mat/0403409), while its gaps are usually too narrow, and its spin splittings have had only one test against measurement (Sakano et al., arXiv:1205.3005)."}, "notes": ["The bands, and so the gap, were made self-consistent with spin–orbit coupling, with no atom moved.", "The crystal has an inversion, which with time reversal keeps every level twofold, so no band's spins are split.", "Coordinates of k are in the reciprocal axes of the conventional cell.", "The remaining notes are on the crystal's structure and ground state.", "r²SCAN puts Cu's and Ag's filled d levels too high, so such a compound's gap is typically 0.6 to 1.1 eV too narrow, and can close."], "caution": "The crystal's structure or ground state is in some doubt; see the notes after the results.", "structure": {"cell": {"a": 14.406, "b": 4.114, "c": 6.318}, "sites": [["La", "4c", 0.1359, 0.25, 0.0162], ["Cu", "4c", 0.459, 0.25, 0.1266], ["S", "4c", 0.3076, 0.25, 0.242], ["S", "4c", 0.468, 0.25, 0.7546]], "relaxed_in": "r²SCAN", "starting_structure": "a guess, made by putting other elements into another crystal's structure, and relaxing or resizing it with learned potentials"}, "values": {"r²SCAN_gap_without_the_coupling_eV": 1.9, "r²SCAN_gap_with_the_coupling_eV": 1.89, "valence_top_at": "Γ", "conduction_bottom_at": "near k = (0, 0, 0.21)", "valence_spin_splitting_meV": 0, "valence_spin_splitting_coefficient_α_eV_Å": 0, "conduction_spin_splitting_meV": 0, "conduction_spin_splitting_coefficient_α_eV_Å": 0}, "ground_state": {"method": "r²SCAN", "program": "dft", "energy_above_hull_meV_per_atom": 78, "magnetic_order": "none"}, "notes_on_the_results": {"notes": ["Without the coupling, neither edge is a threefold level that lies clear of the other bands, so no split-off energy is given.", "The remaining notes are on the crystal's structure and ground state.", "The crystal lies 78 meV per atom above another structure of this formula, one from our own calculations in space group Pnma too but with its atoms arranged differently.", "Another structure of this formula, a measured one (COD 2107253) in space group P2_1/c, lies 66 meV per atom below the crystal."]}, "run_times": {"this_property": ["r²SCAN+SOC single point with band energies (16 atoms, 24 k-points, with a search for the band edges over many further k-points): 26 s on 16 vCPUs (AMD EPYC)."]}}